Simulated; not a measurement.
{"formula": "La2Si2O7", "space_group": "P1", "property": "point defect", "of": {"defect": "interstitial H"}, "method": {"name": "r²SCAN supercell at one k-point, searched from several starting structures in PBEsol, corrected for its size, and set against HSE06's band edges", "program": "VASP 6.6.1, with our DFT code for the band edges and the permittivity, and pydefect 0.10.1 for the correction", "known_error": "Hydrogen's levels were 0.07 eV from measured ones on average in eight semiconductors, though in wide gaps it came out deep where a shallow state is also seen; formation energies were 0.5 eV off for Schottky and Frenkel pairs, nearly all in halides, and a like calculation of neutral oxygen vacancies was 0.8 eV off."}, "notes": ["Charges from +1 to −1 were calculated, in a supercell of 66 atoms whose images lie 9.6 Å apart. There, at one mean-value k-point, away from Γ, VASP relaxed eleven defect structures with PBEsol, and then, with r²SCAN, the best at each charge that the defect held. A relaxation stops, often at its first step in the second functional, once it is predicted to gain under 4 meV more in the first or 8 meV in the second, and that gain is counted. One that runs out of steps may have up to 50 meV left. The size correction (after Kumagai and Oba) uses a static permittivity of 11.5 to 14.9 by axis.", "Only its likeliest places were calculated, so a lower one may have been missed. Only the nearest neighbours are listed, so longer bonds may be left out. HSE06 often makes so wide a gap too narrow, by a few tenths of an eV or, in the widest, by over 2 eV, so levels may lie further from one edge or both than is given, and one just inside the true gap may be missed. The edges' error also passes into the formation energies of charged states, and of those with a shallow or localised carrier.", "The remaining notes are on the crystal's structure and ground state.", "The gap in r²SCAN is typically 20 to 30% too narrow, by our tests."], "caution": "Some of these results are doubtful; see the notes after them.", "structure": {"cell": {"a": 6.768, "b": 6.952, "c": 6.988, "alpha": 63.68, "beta": 88.03, "gamma": 88.82}, "sites": [["La", "1a", 0, 0, 0], ["La", "1a", 0.0624, 0.5271, 0.481], ["La", "1a", 0.3081, 0.003, 0.4921], ["La", "1a", 0.5745, 0.4412, 0.8538], ["Si", "1a", 0.1111, 0.4818, 0.9661], ["Si", "1a", 0.4614, 0.8725, 0.0539], ["Si", "1a", 0.5766, 0.4371, 0.3561], ["Si", "1a", 0.8082, 0.0183, 0.497], ["O", "1a", 0.0267, 0.6077, 0.0987], ["O", "1a", 0.2397, 0.6227, 0.7421], ["O", "1a", 0.2565, 0.2794, 0.0967], ["O", "1a", 0.3138, 0.9631, 0.857], ["O", "1a", 0.3205, 0.8202, 0.2652], ["O", "1a", 0.3667, 0.3552, 0.4779], ["O", "1a", 0.5556, 0.6257, 0.107], ["O", "1a", 0.6385, 0.0407, 0.01], ["O", "1a", 0.6437, 0.8488, 0.6441], ["O", "1a", 0.6755, 0.2317, 0.3233], ["O", "1a", 0.7085, 0.5079, 0.4982], ["O", "1a", 0.9316, 0.3906, 0.874], ["O", "1a", 0.9541, 0.9165, 0.3747], ["O", "1a", 0.9636, 0.1155, 0.6073]], "relaxed_in": "r²SCAN", "starting_structure": "a guess, made by putting other elements into another crystal's structure, and relaxing or resizing it with learned potentials"}, "values": {"host_band_gap_eV": 6.16, "stable_charges": [1, -1], "transition_levels": [{"charges": "+1/-1", "above_valence_band_eV": 4.24, "below_conduction_band_eV": 1.92}], "formation_energy_with_fermi_level_at_valence_band_top_eV": {"+1": -2.08, "-1": 6.39}, "formation_energy_with_fermi_level_in_mid_gap_eV": 1.0, "growth_for_these_energies": {"favours_the_defect": "most", "chemical_potentials_from_elements_at_0_K_eV": {"H": -0.71}, "in_equilibrium_with": ["H₂ gas at 1000 K and 1 bar"]}}, "ground_state": {"method": "r²SCAN", "program": "our DFT code", "energy_above_hull_meV_per_atom": 18, "magnetic_order": "none"}, "notes_on_the_results": {"notes": ["Aligned by the mean electrostatic potential, HSE06's valence-band top lies 0.78 eV below r²SCAN's, and its conduction-band bottom 0.36 eV above r²SCAN's, whose gap is 5.02 eV with the supercell's settings. Unless it is said below, a deep level stays put while those edges move, so its depth changes by that edge's shift.", "The level (+1/−1) takes more than one electron at once (negative U), and there the charge 0 lies 0.58 eV higher with its electron self-trapped (and its self-interaction taken out).", "At a charge of +1, it has 1 O at 1.06 Å. At a charge of −1, it has 1 Si at 1.70 Å and 1 La at 2.44 Å.", "Much of the conduction-band bottom lies on La, whose 4f levels r²SCAN misplaces, so the defect's levels are less sure than usual.", "These further numbers aren't settled. The distortion that traps the electron costs 1.17 eV, so that its light would peak at 3.65 eV.", "With the Fermi level at the valence-band top, the formation energy is 2.74 eV at a charge of 0. By these runs that charge is never stable.", "H₂ is taken as no richer than at 1000 K and 1 bar, and all else is at 0 K. Steam and hydrogen's other gaseous compounds are counted only as solids at 0 K, so in a crystal that hydrogen reduces easily the true formation energy is higher. With the Fermi level less than 2.08 eV above the valence-band top its energy is below zero, so it would form until it had pushed the Fermi level back.", "The remaining notes are on the crystal's structure and ground state.", "The crystal lies 18 meV per atom above another structure of this formula, in space group P4_1."]}, "run_times": {"this_property": ["Our DFT code, r²SCAN single point (22 atoms, 36 k-points): 34 s on 4 vCPUs (Intel Xeon).", "Our DFT code, HSE06 single point with band energies (22 atoms, 3×3×3 k-mesh, bands at 2 k-points): 97 s on 16 vCPUs (AMD EPYC).", "Our DFT code, r²SCAN single point with band energies (22 atoms, 72 k-points, bands at 4 k-points): 18 s on 16 vCPUs (Intel Xeon).", "Our DFT code, r²SCAN DFPT Γ-point phonons, permittivity and Born charges with their ground state (22 atoms, 36 k-points, further k-points of its own for the field's response): 75 s on 16 vCPUs (AMD EPYC).", "pydefect, finite-size charge corrections, 18 runs: 1 to 3 s each on 4 vCPUs, summing to 39 s.", "Its runs, timed or not, include those on the perfect crystal, and any on an element, but not those behind its hull of competing phases."]}}